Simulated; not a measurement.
{"formula": "Pb2Hf3S8", "space_group": "C2/m", "property": "relaxed structure and formation energy", "method": {"name": "r²SCAN+rVV10", "program": "dft"}, "notes": ["A learned potential took the relaxation's first steps, and DFT finished it. No distortion of lower symmetry was looked for, except any that an order of spins or orbitals brings, so the crystal may be unstable against one.", "The values with spin–orbit coupling rest on a further run, with no atom moved. All the others leave it out. In our tests on four compounds of Pb, formation energies lay 0.12 eV per atom below measured enthalpies on average without the coupling, and 0.03 below with it.", "The hull is built from a list of measured and predicted phases of these elements, in the same method. Most of those were relaxed by a learned potential and then loosely by DFT, which in a few left the potential's cell as it was.", "In our tests the cohesive energies of 22 transition metals missed by 0.4 eV per atom on average, and a compound carries its elements' errors in proportion.", "Without spin–orbit coupling, which lowers free atoms of Tl, Pb, Bi and Po, the cohesive energy is too high.", "A label such as Hf1 counts that element's sites, in the structure's order.", "The formation energy is relative to fcc Pb, hcp Hf and orthorhombic S₈.", "Our list of phases has no other structure of this formula, so none was compared."], "caution": "Some of these results are doubtful; see the notes after them.", "values": {"formation_energy_eV_per_atom": -1.431, "energy_above_hull_meV_per_atom": 39, "cohesive_energy_eV_per_atom": 5.34, "band_gap_eV": 1.44, "gap_is_direct": false, "least_direct_gap_eV": 1.79, "density_g_per_cm3": 6.21, "volume_Å3_per_atom": 24.82, "magnetic_order": "none", "formation_energy_with_spin_orbit_eV_per_atom": -1.389, "band_gap_with_spin_orbit_eV": 1.37, "least_direct_gap_with_spin_orbit_eV": 1.7, "dimensions_of_bonding": 3, "is_polar": false, "nearest_neighbours_Å": {"Hf–S": 2.48, "Pb–S": 2.84}, "neighbours": {"Pb": "6 S at 2.84 to 3.07 Å [PbS₆ trigonal prism]", "Hf1": "6 S (4 at 2.53 and 2 at 2.54 Å) [HfS₆ octahedron, angles 86 to 94°]", "Hf2": "6 S (2 at 2.48, 2 at 2.55 and 2 at 2.63 Å) [HfS₆ octahedron, angles 84 to 98°]", "S1": "3 Hf (1 at 2.54 and 2 at 2.63 Å) and 1 Pb at 3.07 Å", "S2": "2 Hf at 2.48 Å (92° apart) and 1 Pb at 2.88 Å", "S3": "2 Hf at 2.53 and 2.55 Å (96° apart) and 2 Pb at 2.84 and 2.99 Å"}, "shortest_distances_of_other_pairs_Å": {"Hf–Hf": 3.56}, "lowest_mixture_of_other_formulas": [{"formula": "PbHfS3", "space_group": "Pnma", "share_of_atoms": 0.769, "formation_energy_eV_per_atom": -1.369, "structure_is_from": "the Materials Project"}, {"formula": "HfS2", "space_group": "P-3m1", "share_of_atoms": 0.231, "formation_energy_eV_per_atom": -1.806, "structure_is_from": "the Materials Project"}], "energy_above_that_mixture_meV_per_atom": 39}, "structure": {"cell": {"a": 14.112, "b": 7.431, "c": 6.471, "beta": 108.03}, "sites": [["Pb", "4i", 0.2682, 0, 0.8388], ["Hf", "2a", 0, 0, 0], ["Hf", "4h", 0, 0.2605, 0.5], ["S", "4i", 0.1033, 0, 0.3982], ["S", "4i", 0.3861, 0, 0.5456], ["S", "8j", 0.1064, 0.2353, 0.8965]], "relaxed_in": "r²SCAN+rVV10", "before_relaxation": {"source": "a calculated one from the Alexandria database", "space_group": "C2/m", "cell": {"a": 14.252, "b": 7.499, "c": 6.514, "beta": 107.95}, "sites": [["Pb", "4i", 0.2673, 0, 0.8387], ["Hf", "2a", 0, 0, 0], ["Hf", "4h", 0, 0.2607, 0.5], ["S", "4i", 0.102, 0, 0.3974], ["S", "4i", 0.3883, 0, 0.5489], ["S", "8j", 0.1064, 0.2335, 0.8952]]}}, "notes_on_the_results": {"notes": ["Through its 6 S, Pb shares edges with 2 Pb and 3 Hf, and corners with 7 Hf. Through its 6 S, Hf1 shares edges with 2 Pb and 4 Hf, and corners with 6 Pb. Through its 6 S, Hf2 shares edges with 2 Pb and 4 Hf, and corners with 4 Pb.", "No moments survive from a start with parallel spins.", "The band gap is indirect, from a point near k = (1, 0.3, 0) to Γ. The least direct gap lies at a point near k = (0.2, 0, 0.23). Here k is in the reciprocal axes of the conventional cell.", "Spin–orbit coupling narrows the gap in r²SCAN+rVV10 little, if at all. In our tests on such compounds of Pb, Bi or Po, that gap was typically 20 to 30% narrower than HSE06's, which may itself be too wide."], "on_the_method": {"known_error": "On compounds with a large volume per atom in our tests, it missed measured formation enthalpies by 0.06 eV per atom and volumes by 1.7% on average. Its competing phases and elements may have used any of our builds. Put on one zero, their energies agreed within 0.13 meV per atom in nine of ten, but about one magnetic run in fifty ended in another state."}}, "run_times": {"relaxation_and_ground_state": ["The learned potential PET-MAD, first guess at the structure, which DFT may not use (13 atoms): 14 s on 4 vCPUs (AMD EPYC).", "r²SCAN+rVV10 single point, 2 runs (13 atoms): 13 s (24 k-points) and 27 s (30 k-points, spin-polarised) on 4 vCPUs (Intel Xeon).", "r²SCAN+rVV10 relaxation, 2 runs (13 atoms): 10 s (135 k-points, 2 steps) and 14 s (30 k-points, 7 steps) on 16 vCPUs (Intel Xeon).", "r²SCAN+rVV10 single point with band energies, 2 runs (13 atoms, 32 k-points): 12 s (bands at 42 k-points) and 21 s (bands at 92 k-points) on 16 vCPUs (Intel Xeon).", "r²SCAN+rVV10 single point with band energies, 2 runs (13 atoms, 32 k-points, bands at 10 k-points): 17 to 20 s each on 4 vCPUs (Intel Xeon).", "r²SCAN+rVV10+SOC single point with band energies (13 atoms, 24 k-points, bands at 14 k-points): 18 s on 16 vCPUs (Intel Xeon).", "Together these used 26 vCPU-minutes."]}}